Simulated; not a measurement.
{"formula": "Tl3UCl7", "space_group": "P1", "property": "relaxed structure and formation energy", "method": {"name": "r²SCAN+U (U = 1 eV on uranium)", "program": "dft", "known_error": "On oxides and halides of Ce and uranium in our tests, it missed measured formation enthalpies by 0.04 eV per atom on average."}, "notes": ["DFT took every step of the relaxation. No distortion of lower symmetry was looked for, except any that an order of spins or orbitals brings, so the crystal may be unstable against one.", "The values with spin–orbit coupling rest on a further run, with no atom moved and the spins started along c. All the others leave it out.", "The hull is built from a list of measured and predicted phases of these elements, in the same method. Most of those were relaxed by a learned potential and then loosely by DFT, which in a few left the potential's cell as it was.", "The energies of the metals with a U, and of O₂, F₂ and Cl₂, each have a shift that is fitted to measured formation enthalpies.", "A label such as Tl1 counts that element's sites, in the structure's order.", "The formation energy is relative to hcp Tl, uranium's fitted energy and Cl₂'s fitted energy.", "Our list of phases has no other structure of this formula, so none was compared.", "The moments on uranium are the spins alone, without the orbital moment, which opposes the spin and is usually as large or larger. The real moments on uranium, and their order, may be quite different, or they may vanish.", "Uranium has no stable isotope, so this crystal is radioactive.", "The formation energy isn't corrected for spin–orbit coupling.", "In our tests on UO₂, CeO₂ and CeF₃, the gap in r²SCAN+U was about 1 to 3 eV too narrow (against the measured gaps in Chen and Kaltsoyannis, J. Phys. Chem. C 126, 11426, 2022; Lukens et al., Chemical Science, 2023; and Itoh et al., Journal of Luminescence, 2009).", "With spin–orbit coupling a gap in r²SCAN+U is usually too narrow, so it needn't be nearer the real one than the gap without.", "r²SCAN+U can choose the wrong magnetic order, or give one to a crystal that really has none."], "caution": "Some of these results are doubtful; see the notes after them.", "structure": {"cell": {"a": 7.229, "b": 7.236, "c": 8.265, "alpha": 110.21, "beta": 112.94, "gamma": 97.58}, "sites": [["Tl", "1a", 0, 0, 0], ["Tl", "1a", 0.1228, 0.7182, 0.4065], ["Tl", "1a", 0.7077, 0.273, 0.4064], ["U", "1a", 0.4176, 0.44, 0.8517], ["Cl", "1a", 0.051, 0.1132, 0.6819], ["Cl", "1a", 0.1335, 0.6357, 0.7722], ["Cl", "1a", 0.3561, 0.4394, 0.1513], ["Cl", "1a", 0.3659, 0.1347, 0.4916], ["Cl", "1a", 0.5705, 0.6361, 0.6824], ["Cl", "1a", 0.7008, 0.8063, 0.1549], ["Cl", "1a", 0.727, 0.2924, 0.9891]], "relaxed_in": "r²SCAN+U (U = 1 eV on uranium)", "before_relaxation": {"source": "a calculated one from the Alexandria database", "space_group": "Cm", "cell": {"a": 10.967, "b": 9.854, "c": 8.527, "beta": 126.2}, "sites": [["Tl", "2a", 0, 0, 0], ["Tl", "4b", 0.0053, 0.2759, 0.4352], ["U", "2a", 0.4486, 0, 0.8807], ["Cl", "2a", 0.1521, 0, 0.5312], ["Cl", "2a", 0.2987, 0, 0.0337], ["Cl", "2a", 0.6354, 0, 0.7772], ["Cl", "4b", 0.1345, 0.3284, 0.1717], ["Cl", "4b", 0.384, 0.2549, 0.7093]]}}, "values": {"formation_energy_eV_per_atom": -1.609, "energy_above_hull_meV_per_atom": 21, "band_gap_eV": 1.64, "gap_is_direct": false, "least_direct_gap_eV": 1.68, "density_g_per_cm3": 5.14, "volume_Å3_per_atom": 32.31, "magnetic_order": "ferromagnetic", "kind_of_order_is_decided_in_this_method": false, "net_moment_μB_per_formula_unit": 2.0, "band_gap_with_spin_orbit_eV": 1.53, "dimensions_of_bonding": 3, "is_polar": true, "nearest_neighbours_Å": {"U–Cl": 2.63, "Tl–Cl": 2.97}, "neighbours": {"Tl1": "7 Cl at 3.08 to 3.56 Å", "Tl2 and Tl3": "7 Cl at 2.97 to 3.56 Å", "U": "7 Cl at 2.63 to 2.87 Å", "Cl1, Cl2, Cl3, Cl5 and Cl6": "1 U at 2.65 to 2.78 Å and 3 Tl at 3.14 to 3.48 Å", "Cl4": "1 U at 2.87 Å and 3 Tl (2 at 2.97 and 1 at 3.56 Å)", "Cl7": "1 U at 2.63 Å and 3 Tl (1 at 3.08, 1 at 3.50 and 1 at 3.56 Å)"}, "lowest_mixture_of_other_formulas": [{"formula": "Tl2UCl6", "space_group": "P2_1/c", "share_of_atoms": 0.818, "formation_energy_eV_per_atom": -1.733, "structure_is_from": "Alexandria"}, {"formula": "TlCl", "space_group": "Cmcm", "share_of_atoms": 0.182, "formation_energy_eV_per_atom": -1.166, "structure_is_from": "the Materials Project"}], "energy_above_that_mixture_meV_per_atom": 21, "lower_form_from_a_second_start": {"space_group": "Cm", "cell": {"a": 10.493, "b": 9.819, "c": 8.228, "beta": 120.11}, "sites": [["Tl", "2a", 0, 0, 0], ["Tl", "4b", 0.0061, 0.26, 0.4889], ["U", "2a", 0.4416, 0, 0.9448], ["Cl", "2a", 0.1281, 0, 0.7479], ["Cl", "2a", 0.3494, 0, 0.2037], ["Cl", "2a", 0.6171, 0, 0.7873], ["Cl", "4b", 0.1278, 0.3181, 0.1852], ["Cl", "4b", 0.352, 0.23, 0.7318]]}}, "notes_on_the_results": {"notes": ["The crystal's relaxation began in space group Cm with 11 atoms in the primitive cell, and didn't keep that symmetry.", "Through its 7 Cl, Tl1 shares edges with 6 Tl and 2 U, and corners with 2 Tl and 3 U. Through their 7 Cl, Tl2 and Tl3 each share edges with 6 Tl and 3 U, and corners with 2 Tl and 1 U. Through its 7 Cl, U shares edges with 8 Tl, and corners with 5 Tl.", "Started from a learned potential's guess instead, DFT relaxes the crystal into another form, with space group Cm and 33.33 Å³ per atom, which is 9 meV per atom lower, and which the energy above the hull doesn't count. That form is ferromagnetic, with moments of up to 1.88 μB within atomic spheres.", "Neighbours in that form: Tl1 has 7 Cl at 2.98 to 3.49 Å. Tl2 has 7 Cl at 3.14 to 3.56 Å. U has 7 Cl at 2.65 to 2.85 Å. Cl1, Cl2, Cl3 and Cl5 have 1 U at 2.72 to 2.85 Å and 3 Tl at 2.98 to 3.49 Å. Cl4 has 1 U at 2.65 Å and 3 Tl (1 at 3.38, 1 at 3.44 and 1 at 3.56 Å).", "The other values and the later notes are of the crystal, and not of that form.", "The magnetic order is undecided, since the lowest states are too close to rank with confidence. The spins lie 7.2 Å or more apart and hardly couple, so they would be paramagnetic at all but the lowest temperatures.", "The gap depends on the order: in r²SCAN+U and on the same k-points, another state, with opposed spins and no net moment, has a gap that is 0.11 eV wider.", "Occupations of the f shells' natural orbitals, out of 1 for each spin, with U = 1 eV on uranium: U, majority 1.00, 0.99, 0.13, 0.11, 0.07, 0.06, 0.03 and minority 0.10, 0.07, 0.06, 0.05, 0.04, 0.02 × 2. These 5f orbitals are found without spin–orbit coupling, which would mix them, so the real states are combinations of them.", "The electrons with a U may settle in several states, and this is the lowest that a search found in this cell. The orbitals with a U have less symmetry than the starting structure, and the atoms were free to follow. An order of f orbitals can distort a crystal far more here than it really does.", "The band gap is indirect, from Γ to the zone-boundary point k = (0.5, 0.5, −0.5). Both edges of the gap belong to the majority spin. The least direct gap within one spin lies at Γ. Here k is in the reciprocal axes of the conventional cell."]}, "run_times": {"relaxation_and_ground_state": ["The learned potential PET-OMat, first guess at the structure, which DFT may not use (11 atoms): 12 s on 4 vCPUs (Intel Xeon).", "r²SCAN+U single point, 24 runs: from 17 s (11 atoms, 18 k-points, light settings) to 7.3 min (11 atoms, 36 k-points, spin-polarised) on 4 vCPUs (Intel Xeon), summing to 39 min.", "r²SCAN+U single point, 9 runs (22 atoms, 12 k-points, spin-polarised, light settings): 23 to 77 s each on 16 vCPUs (Intel Xeon), summing to 6.0 min.", "r²SCAN+U search for the lowest filling of the orbitals, 5 runs (11 atoms, spin-polarised, light settings): from 22 s (9 k-points) to 4.3 min (2×2×2 k-mesh) on 4 vCPUs (Intel Xeon), summing to 11 min.", "r²SCAN+U relaxation, 9 runs (spin-polarised): from 70 s (11 atoms, 3×3×3 k-mesh, 2 steps) to 29 min (22 atoms, 75 k-points, 2 steps) on 16 vCPUs (Intel Xeon), summing to 72 min.", "r²SCAN+U single point with band energies, 3 runs (11 atoms, spin-polarised): from 44 s (3×3×3 k-mesh, bands at 17 k-points) to 3.3 min (150 k-points, bands at 146 k-points) on 16 vCPUs (Intel Xeon), summing to 6.4 min.", "r²SCAN+U+SOC single point with band energies, 2 runs (11 atoms, 3×3×3 k-mesh): 17 min (bands at 17 k-points) and 26 min (with a search for the band edges over many further k-points) on 16 vCPUs (Intel Xeon).", "Together these used 37 vCPU-hours."]}}